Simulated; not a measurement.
{"formula": "Ba2Au6AlSi", "space_group": "Immm", "property": "electric field gradients and quadrupole couplings", "method": {"name": "r²SCAN", "program": "dft", "known_error": "These runs use's own PAW data, which differ from the ground state's."}, "notes": ["The gradients are for atoms at rest. Vzz is the tensor's principal value of largest size. A coupling is the size of eQVzz/h, for the isotope's tabulated quadrupole moment Q (Stone, IAEA, INDC(NDS)-0833, 2021). A site's number counts its element's sites in the structure's order.", "Spin–orbit coupling is left out, which can move the gradients at and beside Au. In our tests it moved some heavy elements' by next to nothing, and Bi's in Bi₂Se₃ by over half."], "caution": "Some of these results are doubtful; see the notes after them.", "structure": {"cell": {"a": 6.859, "b": 7.03, "c": 10.167}, "sites": [["Ba", "4i", 0, 0, 0.2115], ["Au", "4j", 0.5, 0, 0.2544], ["Au", "8n", 0.2945, 0.2983, 0], ["Al", "2b", 0, 0.5, 0.5], ["Si", "2d", 0.5, 0, 0.5]], "relaxed_in": "r²SCAN", "starting_structure": "a calculated one from the Alexandria database"}, "values": {"sites": {"Ba": {"Vzz_1e21_V_per_m2": -1.56, "asymmetry": 0.32, "isotope": "137Ba", "quadrupole_coupling_size_MHz": 8.9, "highest_NQR_line_MHz": 4.53}, "Au1": {"Vzz_1e21_V_per_m2": -29.1, "asymmetry": 0.03, "Vzz_axis": "along c (along its bonds to Al and Si)", "isotope": "197Au", "quadrupole_coupling_size_MHz": 386, "highest_NQR_line_MHz": 193}, "Au2": {"Vzz_1e21_V_per_m2": -28.6, "asymmetry": 0.75, "Vzz_axis": "towards a neighbouring Si", "isotope": "197Au", "quadrupole_coupling_size_MHz": 378, "highest_NQR_line_MHz": 206}, "Al": {"Vzz_1e21_V_per_m2": -1.75, "asymmetry": 0.29, "isotope": "27Al", "quadrupole_coupling_size_MHz": 6.22, "highest_NQR_line_MHz": 1.84}, "Si": {"Vzz_1e21_V_per_m2": -1.54, "asymmetry": 0.01}}}, "ground_state": {"method": "r²SCAN", "program": "dft", "energy_above_hull_meV_per_atom": 72, "magnetic_order": "none"}, "notes_on_the_results": {"notes": ["By Löwdin's projections in the DFT code, Au1's d orbitals hold 9.71 electrons, and dxy + dx²−y² − (dxz + dyz)/2 − dz² is +0.10, with z along the axis of Vzz; Au2's d orbitals hold 9.68 electrons, and dxy + dx²−y² − (dxz + dyz)/2 − dz² is +0.11, with z along the axis of Vzz. These counts move charge from anions to cations, so they compare only between sites with like neighbours, and to about 0.03 electron. A positive imbalance makes Vzz more positive, but uneven p orbitals, which aren't counted, often outweigh it.", "The gradient at Au1 and Au2 is less sure than the known error says. Those of linear gold(I) were 11 to 38% too small, and those of square-planar gold(III) up to 1.9 mm/s off, most of all where the measured one is near zero.", "At Ba, Al and Si, a coarser mesh of k-points may change the gradient by up to a quarter, or by 0.04 × 10²¹ V/m² where it is small."]}, "run_times": {"this_property": ["r²SCAN single point with electric field gradients (10 atoms, 1,536 k-points): 3.1 min on 4 vCPUs (Intel Xeon).", "r²SCAN single point with electric field gradients on a coarser k-mesh as a check (10 atoms, 784 k-points): 2.6 min on 4 vCPUs (Intel Xeon).", "r²SCAN single point (10 atoms, 384 k-points): 38 s on 4 vCPUs (AMD EPYC).", "Together these used 25 vCPU-minutes."]}}